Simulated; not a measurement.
{"formula": "LiTi3Cl8", "space_group": "Cm", "property": "band gap", "method": {"name": "HSE06, without phonons or spin–orbit coupling", "program": "dft", "known_error": "In our tests on 44 magnetic insulators of 3d metals, HSE06 missed the measured gap, mostly an edge of absorption, by 0.7 eV on average, and was usually too wide."}, "notes": ["Whether the gap is direct is judged in the zone of the magnetic cell, which is twice as large as the crystal's primitive cell and folds its bands.", "HSE06 can hold up moments and open a false gap in a compound that is really a metal, as many with one d electron or a mixed valence are.", "The remaining notes are on the crystal's structure and ground state.", "r²SCAN+U+rVV10 can choose the wrong magnetic order, or give one to a crystal that really has none."], "caution": "The crystal's structure or ground state is in some doubt; see the notes after the results.", "values": {"band_gap_eV": 0.78, "gap_type": "indirect, but nearly direct", "least_direct_gap_eV": 0.8, "sizes_of_the_largest_moments_within_atomic_spheres_μB": {"Ti": 1.5}}, "structure": {"cell": {"a": 12.676, "b": 7.135, "c": 7.208, "beta": 125.58}, "sites": [["Li", "2a", 0, 0, 0], ["Ti", "2a", 0.5081, 0, 0.0036], ["Ti", "4b", 0.2572, 0.2392, 0.0063], ["Cl", "2a", 0.2574, 0, 0.2512], ["Cl", "2a", 0.2561, 0, 0.753], ["Cl", "2a", 0.7582, 0, 0.2476], ["Cl", "2a", 0.7549, 0, 0.7714], ["Cl", "4b", 0.0168, 0.2441, 0.7719], ["Cl", "4b", 0.4971, 0.25, 0.2383]], "relaxed_in": "r²SCAN+U+rVV10 (U = 1.4 eV on Ti)", "starting_structure": "a guess, made by putting other elements into another crystal's structure, and relaxing or resizing it with learned potentials"}, "ground_state": {"method": "r²SCAN+U+rVV10", "program": "dft", "energy_above_hull_meV_per_atom": 5, "band_gap_eV": 0.22, "magnetic_order": "antiferromagnetic", "kind_of_order_is_decided_in_this_method": false}, "notes_on_the_results": {"notes": ["The remaining notes are on the crystal's structure and ground state.", "The crystal's relaxation moved far from the starting structure.", "The magnetic order is undecided, since the lowest states are too close to rank with confidence."]}, "run_times": {"this_property": ["HSE06 single point with band energies, 3 runs (24 atoms, 15 k-points, spin-polarised): from 69 s to 1.9 min (both of those: bands at 6 k-points) on 16 vCPUs (AMD EPYC), summing to 4.4 min.", "PBEsol+U single point, 2 runs (24 atoms, 4 k-points, spin-polarised): 9 to 11 s each on 4 vCPUs (AMD EPYC).", "PBEsol+U search for the lowest filling of the orbitals (24 atoms, 4 k-points, spin-polarised, light settings): 2.9 min on 4 vCPUs (AMD EPYC).", "Together these used 84 vCPU-minutes."]}}